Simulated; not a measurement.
{"formula": "CaIr2Ga5", "space_group": "Immm", "property": "plasma frequency and Fermi velocity", "method": {"name": "r²SCAN", "program": "The DFT code and BoltzTraP2 26.3.1", "known_error": "In our tests on 28 metals, its plasma frequencies missed the measured ones by 13% in the median and were mostly too high, most of all in the magnets Fe and FeSn, at 1.7 and 2.6 times the measured."}, "notes": ["BoltzTraP2 interpolated the bands from 268 irreducible k-points. The sums over the Fermi surface are at 300 K, without spin–orbit coupling. The plasma frequency is Drude's, unscreened. All electrons are taken to have one mean free path λ, which isn't calculated. Correlations that make electrons heavier are left out."], "values": {"plasma_frequency_eV": 4.44, "rms_fermi_velocity_1e5_m_per_s": 6.18, "resistivity_times_mean_free_path_1e-16_ohm_m2": 16.1, "lowest_plasma_frequency_eV": 3.88, "highest_plasma_frequency_eV": 5.37, "resistivity_times_mean_free_path_along_best_axis_1e-16_ohm_m2": 11.0, "resistivity_times_mean_free_path_along_worst_axis_1e-16_ohm_m2": 21.5}, "structure": {"cell": {"a": 3.851, "b": 7.311, "c": 10.182}, "sites": [["Ca", "2a", 0, 0, 0], ["Ir", "4j", 0.5, 0, 0.2641], ["Ga", "2d", 0.5, 0, 0.5], ["Ga", "8l", 0, 0.202, 0.3529]], "relaxed_in": "r²SCAN", "starting_structure": "a calculated one from the Alexandria database"}, "ground_state": {"method": "r²SCAN", "program": "dft", "energy_above_hull_meV_per_atom": 80, "magnetic_order": "none"}, "notes_on_the_results": {"notes": ["The plasma frequency is 5.37 eV along a, 3.89 along b and 3.88 along c, with a root mean square of 4.44. On their own k-mesh, these sums have 0.35 states per eV and atom at the Fermi level.", "The resistivity times λ is 11.0 × 10⁻¹⁶ Ω m² along a, 20.5 along c and 21.5 along b, with a harmonic mean of 16.1."]}, "run_times": {"this_property": ["r²SCAN single point with band energies (8 atoms, 320 k-points, bands at 98 k-points): 18 s on 4 vCPUs (AMD EPYC).", "r²SCAN single point with band energies, 2 runs (8 atoms, 320 k-points): 7 s (bands at 268 k-points) and 13 s (bands at 320 k-points) on 16 vCPUs (AMD EPYC).", "BoltzTraP2, band interpolation and Boltzmann transport, 2 runs (8 atoms, 5 bands): 7 s (98 irreducible k-points) and 7 s (268 irreducible k-points) on 4 vCPUs (AMD EPYC).", "Together these used 7.5 vCPU-minutes."]}}